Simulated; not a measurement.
{"material": "amorphous Ti₀.₈Ho₀.₂O₁.₉ on Si", "family": "amorphous insulators on silicon, germanium and other cubic channels", "design": {"channel": "Si", "host": "Ti", "guest": "Ho", "share": 0.2, "nitrogen": 0}, "what": "one cell of amorphous Ti₀.₈Ho₀.₂O₁.₉", "formula": "Ho8Ti32O76", "method": "Quenched from the melt with the learned potential PET-MAD, which also gave the vibrations, and relaxed with its cell in r²SCAN (our DFT code). The gap with vibrations is from one snapshot, so its difference from the gap at rest is noisy. A gap is at Γ. It passes over one filled level for every 20 anions, and up to as many empty ones that are spread over fewer than ten atoms. The number of empty levels that are passed over is 0 in r²SCAN, 0 in HSE06, and in dielectric-dependent PBE0 0 at rest and 2 in the snapshot. So those four gaps may not all end on the same level. With no empty level passed over in each, and the same filled ones, the gaps would be 3.49, 4.69, 5.38 and 5.11 eV. Our DFT code is version 0.2.0, and VASP is version 6.6.1, in our patched build r10. PET-MAD gives forces in two ways, as the gradient of its energy and by a quicker direct prediction, which needn't agree with it. This cell was quenched with the gradient, and the glasses in the method's own check against measurements with the direct forces. The optical permittivity is from r²SCAN in VASP.", "check_against_measurements": {"summary": "This method failed its check, against internal photoemission from one group on 12 channels and photoemission from seven groups on silicon. Between channels, a change in the insulator's conduction edge over the channel's valence edge was 0.68 eV off (root mean square), where 0.5 was allowed and predicting no change gives 0.70. A change of insulator was 0.69 eV off for electrons, against 0.64, and 0.87 for holes, against 0.92. Without silica, both were about twice as far off as predicting no change. Against internal photoemission, the conduction edges of insulators other than silica lay 0.5 eV too low on silicon, on average, and 0.5 eV too high on germanium. Barriers for holes were 0.7 eV too high on average, and Al₂O₃'s and HfO₂'s on silicon 0.9 to 2.3 eV too high. Nine of the alloy channels weren't compared, SiGe among them. The channel's gap, which the barrier for electrons subtracts, is unchecked, as are the density, the permittivity and the bonds.", "properties": {}}, "known_limit": "Where our DFT code holds a lanthanide's 4f shell in the core, it uses pslibrary's PAW files with an added f projector. That projector was set by agreement with VASP, so a repeat in VASP isn't wholly independent.", "caveats": ["The learned potential treated Ho as Y. DFT has Ho with its 4f shell in the core, so the edges leave out any 4f levels.", "By our own rule, a cell is partly crystallised if its cations' strongest Bragg peak is over half a perfect crystal's. Glassy ones have 0.15 to 0.4 of it, and some lie between.", "The hybrid's gaps of these glasses can miss those of real films by about 2 eV either way. Silica's is 9.9 eV against a measured 8.9 (Afanas'ev and Stesmans, 2000)."], "quench_ps": 14.4, "partly_crystallised": false, "density_g_cm3": 4.166, "optical_permittivity_zz": 4.13, "gap_ev": {"r2scan": 3.49, "hse06": 4.686, "dielectric_dependent_pbe0": 5.378, "dielectric_dependent_pbe0_with_vibrations": 5.278}, "cations": {"Ho": {"anions_around": 7.0, "median_bond_angstrom": 2.318}, "Ti": {"anions_around": 4.938, "median_bond_angstrom": 1.873}}, "largest_force_left_ev_angstrom": 0.046, "structure_from_learned_potential": {"lattice_angstrom": [[11.814, 0.0, 0.0], [0.0, 11.814, 0.0], [0.0, 0.0, 11.814]], "sites_fractional": [["O", 0.3964, 0.9639, 0.1867], ["Ho", 0.4352, 0.5684, 0.7726], ["O", 0.9349, 0.8623, 0.1938], ["O", 0.8101, 0.0793, 0.0987], ["Ti", 0.4089, 0.3138, 0.6636], ["O", 0.8666, 0.1736, 0.655], ["Ti", 0.635, 0.6463, 0.2211], ["O", 0.9845, 0.8637, 0.7005], ["Ti", 0.7487, 0.1834, 0.7657], ["O", 0.4097, 0.8998, 0.9408], ["O", 0.0245, 0.2317, 0.9506], ["Ti", 0.5424, 0.406, 0.1977], ["O", 0.6683, 0.5049, 0.2857], ["Ti", 0.8802, 0.1039, 0.428], ["O", 0.0523, 0.0246, 0.0961], ["O", 0.2541, 0.6077, 0.7744], ["Ti", 0.7523, 0.8815, 0.8748], ["Ti", 0.1454, 0.0965, 0.3775], ["O", 0.8186, 0.5778, 0.6937], ["Ti", 0.7253, 0.3706, 0.3679], ["O", 0.3235, 0.7522, 0.2106], ["O", 0.6049, 0.1591, 0.7305], ["O", 0.4209, 0.587, 0.463], ["O", 0.6507, 0.9653, 0.9675], ["O", 0.4873, 0.3704, 0.7991], ["Ti", 0.9266, 0.0, 0.6798], ["O", 0.4042, 0.7283, 0.6702], ["O", 0.0302, 0.6295, 0.76], ["Ti", 0.8685, 0.7372, 0.1108], ["O", 0.8673, 0.4334, 0.9722], ["O", 0.7479, 0.6159, 0.0848], ["Ti", 0.0124, 0.382, 0.9851], ["O", 0.7684, 0.7375, 0.2527], ["O", 0.1638, 0.5445, 0.5169], ["O", 0.5717, 0.726, 0.3361], ["O", 0.4407, 0.6643, 0.9323], ["O", 0.5461, 0.7721, 0.1275], ["Ti", 0.6396, 0.0918, 0.3191], ["Ti", 0.2589, 0.7678, 0.6956], ["O", 0.6274, 0.7774, 0.8619], ["O", 0.5067, 0.1171, 0.3886], ["Ti", 0.7087, 0.8475, 0.357], ["Ti", 0.9888, 0.4268, 0.2759], ["O", 0.2062, 0.0181, 0.5031], ["Ho", 0.1428, 0.6503, 0.9309], ["Ho", 0.403, 0.1393, 0.1431], ["Ti", 0.9351, 0.7143, 0.6845], ["O", 0.1397, 0.7547, 0.3542], ["O", 0.1011, 0.4579, 0.8925], ["O", 0.3827, 0.8478, 0.4117], ["O", 0.8081, 0.0124, 0.7939], ["Ho", 0.1254, 0.8286, 0.1786], ["O", 0.7081, 0.2019, 0.9184], ["O", 0.6023, 0.133, 0.1771], ["Ti", 0.9187, 0.0157, 0.1818], ["Ho", 0.2311, 0.3437, 0.229], ["O", 0.384, 0.1877, 0.778], ["O", 0.5895, 0.9365, 0.3053], ["O", 0.5903, 0.6261, 0.6642], ["O", 0.5222, 0.327, 0.5588], ["Ho", 0.5138, 0.7349, 0.5216], ["Ti", 0.0704, 0.6473, 0.4415], ["O", 0.0893, 0.3516, 0.3493], ["Ti", 0.5151, 0.2213, 0.8478], ["Ti", 0.4515, 0.846, 0.2503], ["O", 0.7897, 0.9957, 0.3269], ["O", 0.1711, 0.7974, 0.8236], ["O", 0.6353, 0.3902, 0.0762], ["O", 0.025, 0.1769, 0.4838], ["O", 0.0562, 0.0839, 0.6976], ["O", 0.1593, 0.2759, 0.6783], ["O", 0.6847, 0.8222, 0.498], ["O", 0.2537, 0.1708, 0.3074], ["Ti", 0.3351, 0.6031, 0.1791], ["Ti", 0.2601, 0.9056, 0.8981], ["O", 0.1677, 0.9582, 0.3084], ["O", 0.5033, 0.1544, 0.9866], ["O", 0.8489, 0.3589, 0.2806], ["O", 0.6598, 0.5452, 0.8728], ["O", 0.3018, 0.9199, 0.7306], ["Ti", 0.1249, 0.1284, 0.0044], ["O", 0.3485, 0.3578, 0.3949], ["Ti", 0.6942, 0.6534, 0.7658], ["Ho", 0.1421, 0.4719, 0.6999], ["O", 0.9844, 0.0947, 0.3036], ["Ti", 0.3082, 0.4979, 0.4543], ["O", 0.9583, 0.6925, 0.5333], ["Ti", 0.2316, 0.8708, 0.4345], ["O", 0.0602, 0.4034, 0.1338], ["O", 0.9716, 0.3874, 0.6441], ["O", 0.8374, 0.8229, 0.9861], ["O", 0.3559, 0.1996, 0.5614], ["Ti", 0.4509, 0.2517, 0.4465], ["O", 0.2643, 0.5267, 0.2961], ["O", 0.19, 0.7817, 0.5578], ["Ti", 0.7275, 0.4875, 0.9977], ["O", 0.4902, 0.5554, 0.1774], ["O", 0.251, 0.5667, 0.0653], ["O", 0.5792, 0.3171, 0.3284], ["O", 0.7484, 0.1909, 0.4041], ["Ti", 0.823, 0.43, 0.6475], ["O", 0.4142, 0.3284, 0.1691], ["O", 0.8874, 0.9909, 0.5273], ["Ho", 0.2474, 0.09, 0.6847], ["O", 0.9919, 0.5696, 0.334], ["O", 0.2305, 0.2028, 0.0827], ["Ti", 0.0214, 0.2296, 0.6298], ["O", 0.7643, 0.4185, 0.5052], ["O", 0.0051, 0.6835, 0.0819], ["O", 0.3295, 0.4423, 0.6342], ["Ti", 0.5091, 0.7887, 0.9712], ["O", 0.2029, 0.8275, 0.0197], ["O", 0.7543, 0.3406, 0.7468], ["Ti", 0.6679, 0.1024, 0.0297], ["O", 0.2019, 0.0525, 0.8935], ["O", 0.7979, 0.7781, 0.7541]]}, "structure_after_r2scan": {"lattice_angstrom": [[11.698, 0.024, 0.003], [0.024, 11.809, 0.112], [0.003, 0.112, 11.737]], "sites_fractional": [["O", 0.3947, 0.9645, 0.182], ["Ho", 0.4373, 0.5642, 0.7736], ["O", 0.9331, 0.8657, 0.1948], ["O", 0.8135, 0.084, 0.098], ["Ti", 0.4097, 0.3105, 0.6628], ["O", 0.8593, 0.1649, 0.6237], ["Ti", 0.6357, 0.6483, 0.2241], ["O", 0.9914, 0.8612, 0.7039], ["Ti", 0.7446, 0.1747, 0.7483], ["O", 0.4126, 0.8956, 0.936], ["O", 0.026, 0.23, 0.9524], ["Ti", 0.5421, 0.4095, 0.197], ["O", 0.6701, 0.5055, 0.2851], ["Ti", 0.8803, 0.1076, 0.4432], ["O", 0.0563, 0.0269, 0.1052], ["O", 0.2563, 0.604, 0.7771], ["Ti", 0.7522, 0.881, 0.8727], ["Ti", 0.1454, 0.0977, 0.3791], ["O", 0.821, 0.5766, 0.6972], ["Ti", 0.7254, 0.3677, 0.368], ["O", 0.321, 0.7536, 0.2122], ["O", 0.6008, 0.1533, 0.7181], ["O", 0.4178, 0.59, 0.465], ["O", 0.6549, 0.9672, 0.9663], ["O", 0.49, 0.3653, 0.7986], ["Ti", 0.9303, 0.9951, 0.6758], ["O", 0.4077, 0.7283, 0.6758], ["O", 0.0332, 0.6276, 0.7599], ["Ti", 0.8695, 0.7401, 0.1129], ["O", 0.8682, 0.4353, 0.9697], ["O", 0.7488, 0.6192, 0.0849], ["Ti", 0.0136, 0.3796, 0.9853], ["O", 0.7683, 0.7398, 0.2547], ["O", 0.1595, 0.5439, 0.519], ["O", 0.5713, 0.7277, 0.3389], ["O", 0.4412, 0.6572, 0.9329], ["O", 0.5459, 0.7721, 0.1283], ["Ti", 0.6384, 0.0934, 0.3187], ["Ti", 0.2601, 0.7658, 0.6988], ["O", 0.629, 0.776, 0.8631], ["O", 0.4916, 0.1216, 0.3677], ["Ti", 0.7098, 0.8505, 0.3599], ["Ti", 0.9861, 0.4286, 0.2738], ["O", 0.2061, 0.0166, 0.5061], ["Ho", 0.143, 0.6465, 0.9345], ["Ho", 0.4081, 0.1435, 0.1589], ["Ti", 0.937, 0.7138, 0.6838], ["O", 0.1374, 0.7569, 0.3546], ["O", 0.1042, 0.4562, 0.8932], ["O", 0.3825, 0.8493, 0.4124], ["O", 0.8076, 0.0122, 0.7845], ["Ho", 0.1241, 0.8348, 0.1796], ["O", 0.7001, 0.197, 0.9041], ["O", 0.6081, 0.1373, 0.1758], ["Ti", 0.9178, 0.0203, 0.1894], ["Ho", 0.2292, 0.3465, 0.2273], ["O", 0.3853, 0.1831, 0.7776], ["O", 0.5885, 0.9386, 0.3053], ["O", 0.5911, 0.6235, 0.6617], ["O", 0.5217, 0.3239, 0.5558], ["Ho", 0.5119, 0.7363, 0.522], ["Ti", 0.0664, 0.6466, 0.4384], ["O", 0.0873, 0.3542, 0.3495], ["Ti", 0.5187, 0.2163, 0.8484], ["Ti", 0.4497, 0.8465, 0.2498], ["O", 0.7884, 0.9984, 0.3316], ["O", 0.1721, 0.7931, 0.8276], ["O", 0.6372, 0.3904, 0.0755], ["O", 0.0331, 0.1794, 0.4865], ["O", 0.0526, 0.0878, 0.7046], ["O", 0.1615, 0.276, 0.6791], ["O", 0.6817, 0.8255, 0.502], ["O", 0.255, 0.1747, 0.309], ["Ti", 0.3329, 0.6044, 0.1824], ["Ti", 0.2604, 0.9035, 0.8992], ["O", 0.1668, 0.9606, 0.3098], ["O", 0.5023, 0.1552, 0.9915], ["O", 0.8478, 0.355, 0.277], ["O", 0.6578, 0.5441, 0.8725], ["O", 0.2991, 0.9194, 0.7306], ["Ti", 0.1301, 0.1282, 0.0083], ["O", 0.3437, 0.3598, 0.3956], ["Ti", 0.6949, 0.6531, 0.7638], ["Ho", 0.144, 0.4723, 0.7025], ["O", 0.9808, 0.1012, 0.3109], ["Ti", 0.3052, 0.4994, 0.4569], ["O", 0.9549, 0.6949, 0.5309], ["Ti", 0.2301, 0.8713, 0.437], ["O", 0.0613, 0.4049, 0.1332], ["O", 0.9728, 0.3873, 0.6462], ["O", 0.842, 0.8244, 0.9825], ["O", 0.3539, 0.1968, 0.5615], ["Ti", 0.445, 0.2509, 0.4432], ["O", 0.2582, 0.5283, 0.2985], ["O", 0.1908, 0.7794, 0.5601], ["Ti", 0.7285, 0.491, 0.9998], ["O", 0.4895, 0.5589, 0.1807], ["O", 0.251, 0.5648, 0.0675], ["O", 0.5765, 0.3202, 0.3286], ["O", 0.7419, 0.191, 0.4066], ["Ti", 0.8233, 0.4314, 0.6455], ["O", 0.412, 0.3341, 0.1702], ["O", 0.9023, 0.9783, 0.5213], ["Ho", 0.247, 0.0894, 0.6869], ["O", 0.9867, 0.5715, 0.3311], ["O", 0.2351, 0.2031, 0.0858], ["Ti", 0.0234, 0.2319, 0.6305], ["O", 0.7685, 0.4237, 0.5012], ["O", 0.0071, 0.6858, 0.0856], ["O", 0.33, 0.4415, 0.6353], ["Ti", 0.5083, 0.7819, 0.971], ["O", 0.2043, 0.8245, 0.0222], ["O", 0.7553, 0.3326, 0.7373], ["Ti", 0.6694, 0.1041, 0.0265], ["O", 0.2033, 0.0521, 0.8946], ["O", 0.7985, 0.7783, 0.7508]]}, "run_times": ["r²SCAN and HSE06 on the channel's crystal in our DFT code (8 atoms): 26 s on 16 vCPUs (Intel Xeon).", "melt and quench of the insulator on the channel with PET-MAD, 10 runs (220 atoms): 567 to 1,197 s each on 16 vCPUs (AMD EPYC, Intel Xeon).", "r²SCAN relaxation of the stack in our DFT code, 10 runs (220 atoms): 163 to 429 s each on 16 vCPUs (AMD EPYC, Intel Xeon).", "melt, quench and vibrations of the glass with PET-MAD, on its energy's gradient, 6 runs (116 atoms): 4,162 to 4,635 s each on 4 vCPUs (AMD EPYC).", "r²SCAN relaxation of the glass in our DFT code, 6 runs (116 atoms): 230 to 668 s each on 16 vCPUs (AMD EPYC, Intel Xeon).", "levels of the glass in our DFT code, once with HSE06 and twice with dielectric-dependent PBE0, 6 runs (116 atoms): 503 to 1,010 s each on 16 vCPUs (AMD EPYC, Intel Xeon)."]}